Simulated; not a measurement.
{"formula": "LaMnSbO", "space_group": "P4/nmm", "property": "infrared spectrum", "method": {"name": "r²SCAN, from the harmonic vibrations at Γ and the Born charges, with those charges from Berry phases, and with the electronic permittivity in HSE06", "program": "dft", "known_error": "In our tests of r²SCAN on 200 measured infrared and Raman lines of 41 crystals, half of the frequencies were within 1.6% and nine in ten within 7%, soft ones worst, but no intensity was compared with a measurement; none of those tests was on a magnet."}, "notes": ["In our tests HSE06's electronic permittivity was 5% below the measured one in MnO, and 7 to 25% below PBEsol+U's in four oxides.", "By symmetry, the optical modes are 2A1g + 2B1g + 4Eg, seen in Raman spectra alone; and 3A2u + 3Eu, seen in infrared spectra alone.", "Only a few kinds of bond are examined in naming a mode's motion, so it may also stretch others.", "The lines are at their harmonic, transverse frequencies. Stability away from Γ wasn't calculated. Intensities are areas, averaged over directions and for a mole of the formula as it's written. A relative one has the largest as 100, and is null where symmetry forbids the line. Brackets give the direction of the field that is absorbed. Only the main shares of the kinetic energy are given.", "The values leave out spin–orbit coupling.", "The remaining notes are on the crystal's structure and ground state.", "r²SCAN can choose the wrong magnetic order, or give one to a crystal that really has none."], "caution": "The crystal's structure or ground state is in some doubt; see the notes after the results.", "values": {"infrared_active_lines": 6, "strongest_line_cm-1": 274, "its_intensity_km_per_mol": 1546, "total_intensity_km_per_mol": 3013, "highest_polar_longitudinal_frequency_cm-1": 501, "lines": [{"frequency_cm-1": 61, "symmetry": "Eu (⊥ c)", "relative_intensity": 4, "raman_active": false, "kinetic_energy": "La 49%, Sb 28%, Mn 19%"}, {"frequency_cm-1": 77, "symmetry": "A2u (∥ c)", "relative_intensity": 4, "raman_active": false, "kinetic_energy": "La 52%, Sb 33%"}, {"frequency_cm-1": 83, "symmetry": "Eg", "relative_intensity": null, "raman_active": true, "kinetic_energy": "Sb 77%, Mn 19%"}, {"frequency_cm-1": 121, "symmetry": "Eg", "relative_intensity": null, "raman_active": true, "kinetic_energy": "La 96%"}, {"frequency_cm-1": 138, "symmetry": "A1g", "relative_intensity": null, "raman_active": true, "kinetic_energy": "Sb 91%"}, {"frequency_cm-1": 166, "symmetry": "B1g", "relative_intensity": null, "raman_active": true, "kinetic_energy": "Mn 100%"}, {"frequency_cm-1": 174, "symmetry": "A1g", "relative_intensity": null, "raman_active": true, "kinetic_energy": "La 91%"}, {"frequency_cm-1": 184, "symmetry": "Eu (⊥ c)", "relative_intensity": 10, "raman_active": false, "kinetic_energy": "Mn 65%, Sb 35%"}, {"frequency_cm-1": 197, "symmetry": "Eg", "relative_intensity": null, "raman_active": true, "kinetic_energy": "Mn 80%, Sb 20%"}, {"frequency_cm-1": 225, "symmetry": "A2u (∥ c)", "relative_intensity": 4, "raman_active": false, "kinetic_energy": "Mn 70%, Sb 29%"}, {"frequency_cm-1": 274, "symmetry": "Eu (⊥ c)", "relative_intensity": 100, "raman_active": false, "kinetic_energy": "O 91%", "motion": "stretches La–O"}, {"frequency_cm-1": 295, "symmetry": "B1g", "relative_intensity": null, "raman_active": true, "kinetic_energy": "O 100%", "motion": "stretches La–O"}, {"frequency_cm-1": 381, "symmetry": "Eg", "relative_intensity": null, "raman_active": true, "kinetic_energy": "O 100%", "motion": "stretches La–O"}, {"frequency_cm-1": 394, "symmetry": "A2u (∥ c)", "relative_intensity": 74, "raman_active": false, "kinetic_energy": "O 92%", "motion": "stretches La–O"}]}, "structure": {"origin_choice": 2, "cell": {"a": 4.246, "c": 9.614}, "sites": [["La", "2c", 0.25, 0.25, 0.3812], ["Mn", "2a", 0.75, 0.25, 0], ["Sb", "2c", 0.25, 0.25, 0.8221], ["O", "2b", 0.75, 0.25, 0.5]], "relaxed_in": "r²SCAN", "starting_structure": "a calculated one from the Materials Project"}, "ground_state": {"method": "r²SCAN", "program": "dft", "energy_above_hull_meV_per_atom": 0, "magnetic_order": "antiferromagnetic"}, "notes_on_the_results": {"notes": ["The Born charges, as means over directions and each element's atoms, are 4.90 for La, 0.87 for Mn, −2.21 for Sb and −3.55 for O. A line's dipole needn't follow from the mean Born charges, since their principal values run from 0.37 to 1.12 for Mn and from −2.48 to −1.68 for Sb.", "The remaining notes are on the crystal's structure and ground state.", "Without a U, the gap in r²SCAN of a compound with moments on an open d shell can be several times too narrow."]}, "run_times": {"this_property": ["r²SCAN finite-difference Γ-point phonons with their ground state (8 atoms, 128 k-points, spin-polarised): 2.1 min on 16 vCPUs (AMD EPYC).", "r²SCAN single point with Berry-phase polarisation, 7 runs (8 atoms, 324 k-points, spin-polarised): 1.7 to 2.6 min each on 4 vCPUs (AMD EPYC), summing to 16 min.", "r²SCAN single point with Berry-phase polarisation, 4 runs (8 atoms, 324 k-points, spin-polarised): 60 to 83 s each on 16 vCPUs (AMD EPYC), summing to 4.7 min.", "HSE06 single point (8 atoms, 75 k-points, spin-polarised): 44 s on 16 vCPUs (AMD EPYC).", "HSE06 DFPT permittivity and Born charges with their ground state (8 atoms, 75 k-points, 864-point k-mesh for the field's response in a reduced basis, 2,048-point k-mesh for the sum of the electric susceptibility, 18-point k-mesh for the exact exchange in that response, spin-polarised): 19 min on 32 vCPUs (AMD EPYC).", "Together these used 13 vCPU-hours."]}}